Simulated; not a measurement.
{"formula": "Rb2PtI4Cl2", "space_group": "C2/m", "property": "refractive index and optical absorption", "method": {"name": "r²SCAN+rVV10 by independent particles, moved to HSE06's gap, without excitons, local fields, phonons or spin–orbit coupling", "program": "dft", "known_error": "In our tests on 54 crystals with direct gaps over 1.2 eV, it missed the refractive index measured below the gap by 3% on average, while Abbe numbers were about a quarter too high, and absorption near the edge was often only half the measured."}, "notes": ["If p, d or f levels of Pt and I form a band edge, spin–orbit coupling mixes them, which can brighten a weak or forbidden transition, though not one that parity forbids, and can shrink the spread between polarisations.", "The onsets share the error of HSE06's gap. We have no test on such crystals, and in our tests on nine compounds of Pd, Pt or Ir without moments, none an oxide, fluoride or chloride, HSE06 missed the measured gap by 0.3 eV on average, either way.", "Coordinates of k are in the reciprocal axes of the conventional cell."], "caution": "Some of these results are doubtful; see the notes after them.", "structure": {"cell": {"a": 12.962, "b": 7.754, "c": 7.928, "beta": 128.07}, "sites": [["Rb", "4i", 0.2481, 0, 0.7875], ["Pt", "2a", 0, 0, 0], ["I", "8j", 0.0266, 0.2435, 0.2656], ["Cl", "4i", 0.2278, 0, 0.1881]], "relaxed_in": "r²SCAN+rVV10", "starting_structure": "a calculated one from the Alexandria database"}, "values": {"refractive_index_at_long_wavelengths": 2.26, "electronic_permittivity": 5.11, "refractive_index_at_589_nm": 2.74, "refractive_index_at_589_nm_by_polarisation": {"nearly perpendicular to the bc plane": 2.18, "at 6° from c": 2.87, "along b": 3.1}, "birefringence_at_long_wavelengths": 0.377, "birefringence_at_589_nm": 0.92, "abbe_number": null, "onset_of_direct_absorption_at_1_per_μm_eV": 2.03, "onset_above_band_gap_eV": 0.76, "onset_of_direct_absorption_at_10_per_μm_eV": 2.42, "direct_absorption_at_589_nm_per_μm": 1.9, "efficiency_of_an_ideal_solar_cell_0.5_μm_thick_by_direct_absorption_percent": 12.0}, "ground_state": {"method": "r²SCAN+rVV10", "program": "dft", "energy_above_hull_meV_per_atom": 17, "magnetic_order": "none"}, "notes_on_the_results": {"notes": ["Every transition is moved up by 0.68 eV, which makes the least direct gap 1.55 eV, as in HSE06. The band gap in HSE06 is 1.27 eV, and without phonons nothing is absorbed between the two.", "The transition across r²SCAN+rVV10's least direct gap, at the zone-boundary point k = (1, 0, 0), is forbidden or nearly so: its Kane energy 2|p|²/m is under 0.01 eV. The first transition at that point whose mean Kane energy is 1 eV or more lies 2.96 eV higher.", "Direct absorption that is under 1 per μm, but can still matter in a thick piece, begins at the least direct gap of 1.55 eV.", "Some polarisation reaches 1 per μm at 2.00 eV, and at 2.35 eV all of them do, a spread of 0.34 eV. The first polarisation lies along b and the last nearly perpendicular to the bc plane, 90° apart.", "Up to 9 eV, the mean ε₂, smoothed by 0.1 eV, has peaks of 6.7 at 2.7 eV and 3.4 at 5.3 eV.", "Light of 589 nm lies above the direct gap, so the index there is the real part of a complex one, which we haven't tested and which can change fast with the wavelength. The mean index rises by 0.6938 from 656 to 486 nm, for an Abbe number of 2.5, which doesn't count, since the crystal absorbs at or near those wavelengths.", "Sunlight (AM1.5G) offers 36.8 mA/cm² above the band gap of 1.27 eV, of which a film 500 nm thick on a mirror, with no reflection at its front, absorbs 13.8 by direct transitions. With only the radiative loss of a perfect absorber with that gap, a film's efficiency would be 12.0%.", "The remaining notes are on the crystal's structure and ground state.", "In our tests on compounds of Rh, Ir, Pd, Pt or Au with oxygen or a halogen, so narrow a gap in r²SCAN+rVV10 was typically 45 to 65% narrower than HSE06's, which may itself be too wide."]}, "run_times": {"this_property": ["HSE06 single point with band energies (9 atoms, 60 k-points, bands at 3 k-points): 57 s on 16 vCPUs (AMD EPYC).", "r²SCAN+rVV10 single point with independent-particle optics (9 atoms, 5×5×5 k-mesh, 118 bands, k·p interpolation between the k-points): 2.0 min on 4 vCPUs (Intel Xeon).", "r²SCAN+rVV10 single point with independent-particle optics (9 atoms, 5×5×5 k-mesh, 1 k-point for the optics, 21 empty bands): 66 s on 4 vCPUs (Intel Xeon).", "Together these used 28 vCPU-minutes."]}}